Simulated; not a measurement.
{"formula": "Ba2SrAlGe2", "space_group": "Ibam", "property": "a calculation that gave no result", "of": {"calculation": "magnetocrystalline anisotropy", "settings": {"functional": "r2SCAN", "self-consistent": false}}, "method": {"name": "magnetocrystalline anisotropy, for the crystal as relaxed in r²SCAN", "program": "dft"}, "caution": "The crystal's structure or ground state is in some doubt; see the notes after the results.", "structure": {"cell": {"a": 7.875, "b": 14.426, "c": 7.025}, "sites": [["Ba", "8j", 0.1804, 0.3174, 0], ["Sr", "4a", 0, 0, 0.25], ["Al", "4b", 0.5, 0, 0.25], ["Ge", "8j", 0.1987, 0.5849, 0]], "relaxed_in": "r²SCAN", "starting_structure": "a calculated one from the Alexandria database"}, "ground_state": {"method": "r²SCAN", "program": "dft", "energy_above_hull_meV_per_atom": 98, "magnetic_order": "ferromagnetic", "kind_of_order_is_decided_in_this_method": false}, "notes_on_the_results": {"notes": ["The anisotropy is not settled, since the spins' response to spin–orbit coupling could not be solved.", "The remaining notes are on the crystal's structure and ground state.", "DFT often gives a metal weak moments that the real one lacks, so this one's may not be real."]}, "run_times": {"this_calculation": ["r²SCAN single point with force-theorem magnetic anisotropy, stopped by an error (12 atoms, 135 k-points, spin-polarised): 1.8 min on 16 vCPUs (Intel Xeon)."]}}